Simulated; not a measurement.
{"formula": "NiPt", "space_group": "Pmc2_1", "property": "electric field gradients and quadrupole couplings", "method": {"name": "r²SCAN", "program": "our DFT code", "known_error": "These runs use our DFT code's usual PAW data, as the ground state did."}, "notes": ["The gradients are for atoms at rest. Vzz is the tensor's principal value of largest size. A coupling is the size of eQVzz/h, for the isotope's tabulated quadrupole moment Q (Stone, IAEA, INDC(NDS)-0833, 2021). A site's number counts its element's sites in the structure's order.", "Spin–orbit coupling is left out, which can move the gradients at and beside Pt. In our tests it moved some heavy elements' by next to nothing, and Bi's in Bi₂Se₃ by over half.", "The gradients are those of the magnetic state, whose order, uneven filling of the orbitals or slight distortion can give a site a gradient or an asymmetry that the structure's symmetry forbids. Where it makes a site's atoms differ, the largest is given. An NQR line leaves out the hyperfine field of that order, which would split it.", "The remaining notes are on the crystal's structure and ground state.", "r²SCAN can give a metal moments that are too large, or that the real one lacks, and can choose the wrong order."], "caution": "Some of these results are doubtful; see the notes after them.", "structure": {"cell": {"a": 3.774, "b": 7.939, "c": 5.287}, "sites": [["Ni", "2a", 0, 0.0064, 0], ["Ni", "2a", 0, 0.3253, 0.0188], ["Ni", "2b", 0.5, 0.1617, 0.7645], ["Pt", "2a", 0, 0.3185, 0.5274], ["Pt", "2b", 0.5, 0.1535, 0.2519], ["Pt", "2b", 0.5, 0.4924, 0.7814]], "relaxed_in": "r²SCAN", "starting_structure": "a calculated one from the Alexandria database"}, "values": {"sites": {"Ni1": {"Vzz_1e21_V_per_m2": 2.51, "asymmetry": 0.16, "isotope": "61Ni", "quadrupole_coupling_size_MHz": 9.84, "highest_NQR_line_MHz": 4.94}, "Ni2": {"Vzz_1e21_V_per_m2": 3.2, "asymmetry": 0.93, "isotope": "61Ni", "quadrupole_coupling_size_MHz": 12.5, "highest_NQR_line_MHz": 7.1}, "Ni3": {"Vzz_1e21_V_per_m2": 3.05, "asymmetry": 0.03, "isotope": "61Ni", "quadrupole_coupling_size_MHz": 11.9, "highest_NQR_line_MHz": 5.97}, "Pt1": {"Vzz_1e21_V_per_m2": 4.31, "asymmetry": 0.7, "Vzz_axis": "at 41° to its shortest bond (to Ni)"}, "Pt2": {"Vzz_1e21_V_per_m2": 5.52, "asymmetry": 0.35, "Vzz_axis": "at 29° to its shortest bond (to Ni)"}, "Pt3": {"Vzz_1e21_V_per_m2": -7.04, "asymmetry": 0.04, "Vzz_axis": "at 61° to its shortest bond (to Ni)"}}}, "ground_state": {"method": "r²SCAN", "program": "our DFT code", "energy_above_hull_meV_per_atom": 39, "magnetic_order": "ferromagnetic"}, "notes_on_the_results": {"notes": ["By Löwdin's projections in our DFT code, Pt1's d orbitals hold 9.01 electrons, and dxy + dx²−y² − (dxz + dyz)/2 − dz² is −0.05, with z along the axis of Vzz; Pt2's d orbitals hold 9.06 electrons, and dxy + dx²−y² − (dxz + dyz)/2 − dz² is −0.02, with z along the axis of Vzz; Pt3's d orbitals hold 9.01 electrons, and dxy + dx²−y² − (dxz + dyz)/2 − dz² is +0.08, with z along the axis of Vzz. These counts move charge from anions to cations, so they compare only between sites with like neighbours, and to about 0.03 electron. A positive imbalance makes Vzz more positive, but uneven p orbitals, which aren't counted, often outweigh it.", "The gradient at Pt1, Pt2 and Pt3 is what is left of large parts that cancel.", "The gradient at Ni1, Ni2 and Ni3 is less sure than the known error says. In our repeats of gradients over 0.3 × 10²¹ V/m² that passed our other checks, our DFT code's and VASP's sizes differed by over a quarter at 17 of 48 sites of Ni, against 4% of the sites of most other elements.", "At Ni1, Ni2 and Ni3, a coarser mesh of k-points may change the gradient by up to a quarter, or by 0.04 × 10²¹ V/m² where it is small.", "We haven't compared a gradient at Pt1, Pt2 and Pt3 with measurement, so the known error doesn't cover it.", "Where the asymmetry is near 1, Vzz's sign and axis say little.", "The remaining notes are on the crystal's structure and ground state.", "The crystal lies 39 meV per atom above another structure of this formula, one from the Materials Project in space group P4/mmm."]}, "run_times": {"this_property": ["Our DFT code, r²SCAN single point with electric field gradients (12 atoms, 1,188 k-points, spin-polarised): 3.1 min on 16 vCPUs (Intel Xeon).", "Our DFT code, r²SCAN single point with electric field gradients on a coarser k-mesh as a check (12 atoms, 560 k-points, spin-polarised): 2.0 min on 16 vCPUs (Intel Xeon).", "Our DFT code, r²SCAN single point (12 atoms, 560 k-points, spin-polarised): 3.7 min on 16 vCPUs (AMD EPYC).", "Together these used 2.4 vCPU-hours."]}}